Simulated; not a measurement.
{"formula": "LaAlGe", "space_group": "I4_1md", "property": "vacancy", "of": {"defect": "La vacancy", "charge": 0}, "method": {"name": "r²SCAN supercell, relaxed in a fixed cell", "program": "dft", "known_error": "In 25 pure metals the vacancy's energy was 0.3 eV from the measured one on average and up to 1.1 eV off; no alloy or metallic compound was checked, and of magnetic compounds only two oxides, whose O vacancies were 0.3 and 0.9 eV too high."}, "notes": ["It is in a supercell of 54 atoms that repeats every 11.9 Å.", "Its cell was run without spin, so no moment was looked for.", "In the compound the chemical potential of La is at most its element's, and wherever it is lower, the vacancy costs less by as much."], "caution": "Some of these results are doubtful; see the notes after them.", "values": {"formation_energy_with_its_atom_put_in_its_element_eV": 3.78, "the_same_with_no_atom_moved_eV": 4.22, "element_as": "double hcp La (space group P6_3/mmc)", "change_of_net_moment_muB": null}, "structure": {"cell": {"a": 4.377, "c": 14.759}, "sites": [["La", "4a", 0, 0, 0], ["Al", "4a", 0, 0, 0.4167], ["Ge", "4a", 0, 0, 0.5837]], "relaxed_in": "r²SCAN", "starting_structure": "a measured one from the Crystallography Open Database"}, "ground_state": {"method": "r²SCAN", "program": "dft", "energy_above_hull_meV_per_atom": 0, "magnetic_order": "none"}, "notes_on_the_results": {"notes": ["The energy with no atom moved is rough, since it adds the gain by relaxing as found on the relaxation's coarser k-points.", "Relaxing moves the nearest atoms: 6 Ge by 0.07 Å outwards on average; 6 Al by 0.41 Å inwards on average. The distances that shorten by 0.4 Å or more, to under 3.6 Å, are 2 Al–Al from 4.38 to 3.43 Å and 1 Al–Al from 4.38 to 3.53 Å.", "The final run's finer k-points raised the vacancy's energy by 0.14 eV, which is included. A learned potential (PET-OMat) gave DFT its first guess, and found no other low minimum by pushing the atoms around this vacancy. From the undistorted crystal, DFT reached the same energy."]}, "run_times": {"this_property": ["The learned potential PET-OMat, relaxations of a supercell with a vacancy (53 atoms, 1 defect position): 40 s on 16 vCPUs (AMD EPYC).", "r²SCAN relaxation in a fixed cell, 2 runs (53 atoms, 16 k-points): 2.1 min (5 steps) and 2.5 min (7 steps) on 4 vCPUs (Intel Xeon Platinum 8488C).", "r²SCAN relaxation in a fixed cell (54 atoms, 16 k-points, 4 steps): 29 s on 16 vCPUs (AMD EPYC).", "r²SCAN single point, 3 runs: from 4 s (6 atoms, 144 k-points) to 2.2 min (53 atoms, 16 k-points) on 4 vCPUs, summing to 2.6 min.", "r²SCAN single point (53 atoms, 5×5×5 k-mesh): 65 s on 16 vCPUs (AMD EPYC 9R45).", "Together these used 64 vCPU-minutes.", "Its runs, timed or not, include those on the perfect crystal, but not any shared ones behind its element's energy."]}}